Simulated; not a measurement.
{"formula": "NdAuSn", "space_group": "P6_3mc", "property": "surface energy and work function", "of": {"face": "(1 0 -1 0)", "termination": "half a plane of Nd, with AuSn at 1.37 Å beneath it as cut"}, "method": {"name": "r²SCAN on a slab", "program": "our DFT code", "known_error": "In our r²SCAN tests, work functions were 0.2 eV too low on average and up to 0.7 (37 faces of 16 crystals), and five elements' mean surface energies within 21% of measurement; compounds' are untested."}, "notes": ["The surface stress is rough: in our test on one face of a metal, it went from 0.8 to 1.9 N/m with the mesh and the thickness.", "The cut leaves half of one plane on each side, and a face that ends in a whole plane can have very different values.", "The cut breaks 16.4 Nd–Au (3.08 to 3.67 Å), 16.4 Nd–Sn (3.24 to 3.46 Å), 5.5 Au–Sn (2.83 Å) and 5.5 Nd–Nd (3.86 Å) bonds per nm², for the two new faces together.", "The slab is bare and stoichiometric. A learned potential (PET-OMat) chose its cut and starting positions, from which r²SCAN relaxed it. A reconstruction may have been missed, and no other thickness was tried.", "The values leave out spin–orbit coupling.", "The remaining notes are on the crystal's structure and ground state.", "Nd is calculated as trivalent, with its 4f electrons held in the core, so their moment and levels are left out. Its PAW file is pslibrary's, regenerated with an added f projector that was set by agreement with VASP.", "The ground state's values with spin–orbit coupling are our DFT code's without it, plus the changes that VASP finds in r²SCAN, since our DFT code can't add it with our PAW files that hold 4f electrons in the core."], "structure": {"cell": {"a": 4.741, "c": 7.71}, "sites": [["Nd", "2a", 0, 0, 0], ["Au", "2b", "1/3", "2/3", 0.1832], ["Sn", "2b", "1/3", "2/3", 0.7753]], "relaxed_in": "r²SCAN", "starting_structure": "a calculated one from the Materials Project", "slab": {"atoms": 24, "thickness_A": 16.4, "surface_cell": {"a": 4.74, "b": 7.71, "gamma": 90.0}}}, "values": {"surface_energy_J_per_m2": 1.3, "work_function_eV": 2.32, "tensile_surface_stress_averaged_over_directions_N_per_m": -0.2, "outer_atoms_move_out_from_slab_middle_A": {"Nd": -0.43}}, "ground_state": {"method": "r²SCAN", "program": "our DFT code", "energy_above_hull_meV_per_atom": 22, "magnetic_order_without_4f_moments": "none"}, "notes_on_the_results": {"notes": ["Another cut of this face gives 1.32 J/m².", "The remaining notes are on the crystal's structure and ground state.", "The crystal lies 22 meV per atom above another structure of this formula, one built by analogy with a form of SmAuSn, in space group F-43m."]}, "run_times": {"this_property": ["The learned potential PET-OMat, first guess at the structure, which DFT may not use (6 atoms): 10 s on 4 vCPUs (AMD EPYC).", "The learned potential PET-OMat, screening and relaxations of candidate slabs, 3 runs (at most 112 atoms): from 26 s (1 face) to 2.5 min (12 faces) on 16 vCPUs (Intel Xeon), summing to 3.5 min.", "Our DFT code, r²SCAN relaxation in a fixed cell, 6 runs (cell with vacuum): from 15 s (12 atoms, 64 k-points, 4 steps) to 4.6 min (60 atoms, 16 k-points, 6 steps) on 16 vCPUs (AMD EPYC), summing to 9.8 min.", "Our DFT code, r²SCAN single point, 7 runs: from 35 s (12 atoms, 756 k-points) to 4.0 min (60 atoms, 30 k-points, cell with vacuum) on 16 vCPUs (AMD EPYC), summing to 10 min.", "Our DFT code, r²SCAN single point, 4 runs: from 24 s (6 atoms, 1,296 k-points) to 83 s (6 atoms, 1,536 k-points) on 4 vCPUs (AMD EPYC), summing to 3.8 min.", "Together these used 6.5 vCPU-hours.", "These runs were for 6 cuts of its faces together."]}}